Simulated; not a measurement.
{"formula": "CaMg2P2", "space_group": "P-3m1", "property": "band gap", "method": {"name": "HSE06, without phonons or spin–orbit coupling, but for the values that name the coupling", "program": "dft", "known_error": "In our tests on 150 semiconductors to which it gave 1 to 4 eV, HSE06 missed the measured gap by 0.3 eV on average, and was up to about 1 eV too narrow in ionic ones."}, "structure": {"cell": {"a": 4.231, "c": 6.948}, "sites": [["Ca", "1a", 0, 0, 0], ["Mg", "2d", "1/3", "2/3", 0.3651], ["P", "2d", "1/3", "2/3", 0.7463]], "relaxed_in": "r²SCAN", "starting_structure": "a calculated one, made by putting other elements into a structure from the Materials Project or the Crystallography Open Database and relaxing it with the learned potential PET-OMat"}, "values": {"band_gap_eV": 2.09, "gap_type": "indirect", "valence_top_at": "Γ", "conduction_bottom_at": "M", "least_direct_gap_eV": 3.19, "least_direct_gap_at": "M", "band_gap_with_spin_orbit_eV": 2.09}, "ground_state": {"method": "r²SCAN", "program": "dft", "energy_above_hull_meV_per_atom": 0, "band_gap_eV": 1.76, "magnetic_order": "none"}, "notes_on_the_results": {"notes": ["Spin–orbit coupling doesn't change the gap in r²SCAN on this structure, and so is taken not to change HSE06's."]}, "run_times": {"this_property": ["HSE06 single point (5 atoms, 144 k-points): 8 s on 16 vCPUs (Intel Xeon).", "r²SCAN+SOC single point with band energies (5 atoms, 144 k-points, with a search for the band edges over many further k-points): 6 s on 16 vCPUs (AMD EPYC).", "Together these used 3.7 vCPU-minutes.", "Of these, the runs added for a study of the band edges with spin–orbit coupling (methods run: r²SCAN+SOC) used 96 vCPU-seconds.", "A calculation may also rest on runs that weren't added for it."]}}